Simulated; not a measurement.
{"series": "recombinative desorption, as the site's atoms change (reaction: Cl* + H* → HCl(g); crystal: Ge; face: (001)-2×1; cover of the other sites: Cl; site: the two atoms of one dimer)", "what_changes": "the site's atoms", "about": "These values are gathered from the members' own records, and the series may have further members that aren't given here. A pair of members is compared in the methods that have both. The methods disagree on it if two put it in opposite orders, each by more than any stated margin, and it's otherwise too close to tell if one is within that margin. Signs are counted likewise. A percentage is null where the mean size is within the margin. Agreement between methods doesn't show that they're right.", "quantities": [{"quantity": "the barrier from the lowest earlier minimum on the surface to the saddle, in eV", "methods_and_checks": ["Plane-wave PAW DFT on slabs in the DFT code, with no zero-point terms. A learned potential proposed the structures, r²SCAN+rVV10 converged them, and any other method is a single point on those. This sort of step missed our check against measurements. Against 6 measured barriers to the desorption of H₂ from Si, Ge and diamond, and of HCl and HBr from Ge, with zero-point terms added and the lowest of our mechanisms for each, r²SCAN+rVV10 was off by 0.33 eV on average (15% of their mean size), and too high in 4. On the same structures the error was 0.34 eV (15%) in HSE06-D3(BJ), 0.43 eV (19%) in rev-vdW-DF2, 0.49 eV (21%) in RPBE. Of 8 differences over 0.3 eV between those cases, r²SCAN+rVV10 had the right sign in 8, and was off by 0.63 eV (39%) on average. Most of the references rest on desorption peaks with an assumed prefactor, and are uncertain by about 15%. The largest misses, on diamond, are each for one mechanism. RPBE has no dispersion term, so can put a state that dispersion binds, as it does a large adsorbed molecule, far too high. The methods' agreement is therefore also counted without it. A value “on a cluster” is a hybrid's on the slab, corrected to the named method on a cluster that is cut from it, and so isn't independent of that hybrid's."], "members": [{"member": "at the two atoms of one dimer (Ge–Cl and Ge–H)", "r²SCAN+rVV10": 1.6, "HSE06-D3(BJ)": 1.61, "rev-vdW-DF2": 1.32, "RPBE": 1.36, "ωB97M-V on a cluster": 1.83}, {"member": "at the two atoms of one dimer (Ge–Cl and Sn–H)", "r²SCAN+rVV10": 1.38, "HSE06-D3(BJ)": 1.47, "rev-vdW-DF2": 1.13, "RPBE": 1.19, "ωB97M-V on a cluster": 1.73}], "agreement": {"margin": 0.03, "all methods but RPBE and ωB97M-V on a cluster": {"on_each_member's_sign": {"agree": 2, "disagree": 0}, "on_each_pair's_order": {"agree": 1, "disagree": 0}}, "all methods": {"on_each_member's_sign": {"agree": 2, "disagree": 0}, "on_each_pair's_order": {"agree": 1, "disagree": 0}}, "HSE06-D3(BJ) against r²SCAN+rVV10": {"on_each_member's_sign": {"agree": 2, "disagree": 0}, "on_each_pair's_order": {"agree": 1, "disagree": 0}, "mean_difference": 0.05, "mean_absolute_difference_as_percent_of_the_mean_size": 3.4, "mean_absolute_difference_in_changes_between_members_as_percent_of_their_mean_size": 36.4}, "rev-vdW-DF2 against r²SCAN+rVV10": {"on_each_member's_sign": {"agree": 2, "disagree": 0}, "on_each_pair's_order": {"agree": 1, "disagree": 0}, "mean_difference": -0.265, "mean_absolute_difference_as_percent_of_the_mean_size": 17.8, "mean_absolute_difference_in_changes_between_members_as_percent_of_their_mean_size": 13.6}, "RPBE against r²SCAN+rVV10": {"on_each_member's_sign": {"agree": 2, "disagree": 0}, "on_each_pair's_order": {"agree": 1, "disagree": 0}, "mean_difference": -0.215, "mean_absolute_difference_as_percent_of_the_mean_size": 14.4, "mean_absolute_difference_in_changes_between_members_as_percent_of_their_mean_size": 22.7}, "ωB97M-V on a cluster against r²SCAN+rVV10": {"on_each_member's_sign": {"agree": 2, "disagree": 0}, "on_each_pair's_order": {"agree": 1, "disagree": 0}, "mean_difference": 0.29, "mean_absolute_difference_as_percent_of_the_mean_size": 19.5, "mean_absolute_difference_in_changes_between_members_as_percent_of_their_mean_size": 54.5}}}, {"quantity": "the largest rise on the whole way from the reactants to the products, any desorption included, in eV", "methods_and_checks": ["Plane-wave PAW DFT on slabs in the DFT code, with no zero-point terms. A learned potential proposed the structures, r²SCAN+rVV10 converged them, and any other method is a single point on those. This sort of step missed our check against measurements. Against 6 measured barriers to the desorption of H₂ from Si, Ge and diamond, and of HCl and HBr from Ge, with zero-point terms added and the lowest of our mechanisms for each, r²SCAN+rVV10 was off by 0.33 eV on average (15% of their mean size), and too high in 4. On the same structures the error was 0.34 eV (15%) in HSE06-D3(BJ), 0.43 eV (19%) in rev-vdW-DF2, 0.49 eV (21%) in RPBE. Of 8 differences over 0.3 eV between those cases, r²SCAN+rVV10 had the right sign in 8, and was off by 0.63 eV (39%) on average. Most of the references rest on desorption peaks with an assumed prefactor, and are uncertain by about 15%. The largest misses, on diamond, are each for one mechanism. RPBE has no dispersion term, so can put a state that dispersion binds, as it does a large adsorbed molecule, far too high. The methods' agreement is therefore also counted without it. A value “on a cluster” is a hybrid's on the slab, corrected to the named method on a cluster that is cut from it, and so isn't independent of that hybrid's."], "members": [{"member": "at the two atoms of one dimer (Ge–Cl and Ge–H)", "r²SCAN+rVV10": 1.97, "HSE06-D3(BJ)": 1.92, "rev-vdW-DF2": 1.53, "RPBE": 1.36, "ωB97M-V on a cluster": 1.99}, {"member": "at the two atoms of one dimer (Ge–Cl and Sn–H)", "r²SCAN+rVV10": 1.53, "HSE06-D3(BJ)": 1.48, "rev-vdW-DF2": 1.13, "RPBE": 1.19, "ωB97M-V on a cluster": 1.73}], "agreement": {"margin": 0.03, "all methods but RPBE and ωB97M-V on a cluster": {"on_each_member's_sign": {"agree": 2, "disagree": 0}, "on_each_pair's_order": {"agree": 1, "disagree": 0}}, "all methods": {"on_each_member's_sign": {"agree": 2, "disagree": 0}, "on_each_pair's_order": {"agree": 1, "disagree": 0}}, "HSE06-D3(BJ) against r²SCAN+rVV10": {"on_each_member's_sign": {"agree": 2, "disagree": 0}, "on_each_pair's_order": {"agree": 1, "disagree": 0}, "mean_difference": -0.05, "mean_absolute_difference_as_percent_of_the_mean_size": 2.9, "mean_absolute_difference_in_changes_between_members_as_percent_of_their_mean_size": 0.0}, "rev-vdW-DF2 against r²SCAN+rVV10": {"on_each_member's_sign": {"agree": 2, "disagree": 0}, "on_each_pair's_order": {"agree": 1, "disagree": 0}, "mean_difference": -0.42, "mean_absolute_difference_as_percent_of_the_mean_size": 24.0, "mean_absolute_difference_in_changes_between_members_as_percent_of_their_mean_size": 9.1}, "RPBE against r²SCAN+rVV10": {"on_each_member's_sign": {"agree": 2, "disagree": 0}, "on_each_pair's_order": {"agree": 1, "disagree": 0}, "mean_difference": -0.475, "mean_absolute_difference_as_percent_of_the_mean_size": 27.1, "mean_absolute_difference_in_changes_between_members_as_percent_of_their_mean_size": 61.4}, "ωB97M-V on a cluster against r²SCAN+rVV10": {"on_each_member's_sign": {"agree": 2, "disagree": 0}, "on_each_pair's_order": {"agree": 1, "disagree": 0}, "mean_difference": 0.11, "mean_absolute_difference_as_percent_of_the_mean_size": 6.3, "mean_absolute_difference_in_changes_between_members_as_percent_of_their_mean_size": 40.9}}}, {"quantity": "the reaction energy, in eV", "methods_and_checks": ["Plane-wave PAW DFT on slabs in the DFT code, with no zero-point terms. A learned potential proposed the structures, r²SCAN+rVV10 converged them, and any other method is a single point on those. This sort of step missed our check against measurements. Against 6 measured barriers to the desorption of H₂ from Si, Ge and diamond, and of HCl and HBr from Ge, with zero-point terms added and the lowest of our mechanisms for each, r²SCAN+rVV10 was off by 0.33 eV on average (15% of their mean size), and too high in 4. On the same structures the error was 0.34 eV (15%) in HSE06-D3(BJ), 0.43 eV (19%) in rev-vdW-DF2, 0.49 eV (21%) in RPBE. Of 8 differences over 0.3 eV between those cases, r²SCAN+rVV10 had the right sign in 8, and was off by 0.63 eV (39%) on average. Most of the references rest on desorption peaks with an assumed prefactor, and are uncertain by about 15%. The largest misses, on diamond, are each for one mechanism. RPBE has no dispersion term, so can put a state that dispersion binds, as it does a large adsorbed molecule, far too high. The methods' agreement is therefore also counted without it. A value “on a cluster” is a hybrid's on the slab, corrected to the named method on a cluster that is cut from it, and so isn't independent of that hybrid's."], "members": [{"member": "at the two atoms of one dimer (Ge–Cl and Ge–H)", "r²SCAN+rVV10": 1.97, "HSE06-D3(BJ)": 1.92, "rev-vdW-DF2": 1.53, "RPBE": 1.19, "ωB97M-V on a cluster": 1.99}, {"member": "at the two atoms of one dimer (Ge–Cl and Sn–H)", "r²SCAN+rVV10": 1.53, "HSE06-D3(BJ)": 1.48, "rev-vdW-DF2": 1.09, "RPBE": 0.72, "ωB97M-V on a cluster": 1.58}], "agreement": {"margin": 0.03, "all methods but RPBE and ωB97M-V on a cluster": {"on_each_member's_sign": {"agree": 2, "disagree": 0}, "on_each_pair's_order": {"agree": 1, "disagree": 0}}, "all methods": {"on_each_member's_sign": {"agree": 2, "disagree": 0}, "on_each_pair's_order": {"agree": 1, "disagree": 0}}, "HSE06-D3(BJ) against r²SCAN+rVV10": {"on_each_member's_sign": {"agree": 2, "disagree": 0}, "on_each_pair's_order": {"agree": 1, "disagree": 0}, "mean_difference": -0.05, "mean_absolute_difference_as_percent_of_the_mean_size": 2.9, "mean_absolute_difference_in_changes_between_members_as_percent_of_their_mean_size": 0.0}, "rev-vdW-DF2 against r²SCAN+rVV10": {"on_each_member's_sign": {"agree": 2, "disagree": 0}, "on_each_pair's_order": {"agree": 1, "disagree": 0}, "mean_difference": -0.44, "mean_absolute_difference_as_percent_of_the_mean_size": 25.1, "mean_absolute_difference_in_changes_between_members_as_percent_of_their_mean_size": 0.0}, "RPBE against r²SCAN+rVV10": {"on_each_member's_sign": {"agree": 2, "disagree": 0}, "on_each_pair's_order": {"agree": 1, "disagree": 0}, "mean_difference": -0.795, "mean_absolute_difference_as_percent_of_the_mean_size": 45.4, "mean_absolute_difference_in_changes_between_members_as_percent_of_their_mean_size": 6.8}, "ωB97M-V on a cluster against r²SCAN+rVV10": {"on_each_member's_sign": {"agree": 2, "disagree": 0}, "on_each_pair's_order": {"agree": 1, "disagree": 0}, "mean_difference": 0.035, "mean_absolute_difference_as_percent_of_the_mean_size": 2.0, "mean_absolute_difference_in_changes_between_members_as_percent_of_their_mean_size": 6.8}}}]}